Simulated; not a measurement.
{"formula": "CaLaIn2", "space_group": "Fm-3m", "property": "orbital make-up of the electronic states", "method": {"name": "r²SCAN, with Löwdin's projections of the states", "program": "our DFT code", "known_error": "In our tests on 61 crystals, our DFT code and VASP agreed within 0.05 eV on a centre and 1 point on a share nine times in ten, but another choice of orbitals often changes a share by 10 to 60% of itself, and typically moves a centre by 0.1 eV, or by 0.3 for an early metal's d and 0.7 for a metal's p."}, "notes": ["Our DFT code projects the states on free atoms' orbitals, made orthogonal by Löwdin's method, and our own script averages over energy, so counts and shares are approximate.", "A shell's centre is the mean energy of the middle 80% of its filled states, over all its element's atoms, and its marks are the means around their 10% and 90% points. Its count includes its share of the bonds, so a formally empty shell has one too.", "Energies are from the Fermi level, and states are counted down to −12 eV, or −17 for La 5d, In 5s and In 5p. A shell may have gaps between its marks, so its centre is a mean and needn't be a level. Weight in a distant band can pull a mark far out, and the centre too.", "Densities of states are of both spins, and are converged to about 5%, except beside narrow peaks and in dips. Those at the Fermi level are averaged over about 0.1 eV, so beside a steep edge they take in its tail.", "The rest of the states lies in shells that aren't named, such as most elements' outer s, or in no orbital, as between the atoms. Most metals' empty p shells aren't projected on, so their neighbours' counts and shares take in part of that weight.", "The empty d shell of Ca is projected on for the shares, and not for the counts.", "The d shells of Ca and La are wide enough to take in part of the neighbours' states, so their weight in the filled states and at the Fermi level can be too high.", "The f shell of La is empty in the free atom, so its count is mixed in from other states, and its weight in the filled states and at the Fermi level depends much on the projection.", "These states are calculated without spin–orbit coupling, which would split In 5p."], "values": {"filled_shells": {"La 5d": {"electrons_per_atom": 2.3, "centre_eV": -2.11, "lower_mark_eV": -5.4, "upper_mark_eV": -0.3}, "La 4f": {"electrons_per_atom": 0.2, "centre_eV": -0.85, "lower_mark_eV": -2.9, "upper_mark_eV": -0.1}, "In 5s": {"electrons_per_atom": 1.3, "centre_eV": -5.44, "lower_mark_eV": -6.5, "upper_mark_eV": -3.3}, "In 5p": {"electrons_per_atom": 2.3, "centre_eV": -1.59, "lower_mark_eV": -4.0, "upper_mark_eV": -0.4}}, "states_at_the_fermi_level_per_eV_per_atom": 0.61, "mean_states_per_eV_per_atom_in_ranges_from_the_fermi_level": {"−1.5 to 0 eV": 0.6, "−0.3 to 0 eV": 0.68, "0 to 0.3 eV": 0.63, "0 to 1.5 eV": 1.02}, "shares_at_the_fermi_level_percent": {"In 5p": 39, "La 5d": 29, "Ca 3d": 18, "La 4f": 6, "In 5s": 4, "the rest": 4}, "states_at_the_fermi_level_per_eV_per_atom_of_its_element": {"Ca 3d": 0.43, "La 5d": 0.7, "La 4f": 0.15, "In 5s": 0.044, "In 5p": 0.47}}, "structure": {"cell": {"a": 7.81}, "sites": [["Ca", "4a", 0, 0, 0], ["La", "4b", 0.5, 0.5, 0.5], ["In", "8c", 0.25, 0.25, 0.25]], "relaxed_in": "r²SCAN", "starting_structure": "a calculated one from the Alexandria database"}, "ground_state": {"method": "r²SCAN", "program": "our DFT code", "energy_above_hull_meV_per_atom": 7, "magnetic_order": "none"}, "notes_on_the_results": {"notes": ["Within 1.5 eV of the Fermi level the density of states, per eV and atom and averaged over about 0.1 eV, is highest (2.11) at the upper end of that range. Within 1.5 eV of the Fermi level it is lowest (0.40) at −0.50 eV."]}, "run_times": {"this_property": ["Our DFT code, r²SCAN single point with density of states, 2 runs (4 atoms, 8×8×8 k-mesh, 15×15×15 k-mesh for the density of states): 14 to 17 s each on 4 vCPUs (AMD EPYC).", "Of these, the runs added for the analysis of the shells (methods run: r²SCAN) used 56 vCPU-seconds.", "Of these, the runs added for the analysis of the Fermi level (methods run: r²SCAN) used 68 vCPU-seconds.", "A calculation may also rest on runs that weren't added for it."]}}